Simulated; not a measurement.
{"formula": "Pm6BiO12", "space_group": "R-3", "property": "relaxed structure and formation energy", "method": {"name": "r²SCAN", "program": "our DFT code", "known_error": "On compounds of trivalent lanthanides with 4f in the core in our tests, it missed measured volumes by 1.5% and five formation enthalpies by 0.1 eV per atom on average. Its competing phases and elements may have used any of our builds. Put on one zero, their energies agreed within 0.13 meV per atom in nine of ten, but about one magnetic run in fifty ended in another state."}, "notes": ["A learned potential took the relaxation's first steps, and DFT finished it. No distortion of lower symmetry was looked for, except any that an order of spins or orbitals brings, so the crystal may be unstable against one.", "The hull is built from a list of measured and predicted phases of these elements, in the same method. Most of those were relaxed by a learned potential and then loosely by DFT, which in a few left the potential's cell as it was.", "The density takes Pm's mass number as 145.", "The states at the Fermi level are averaged over about 0.1 eV.", "A label such as O1 counts that element's sites, in the structure's order.", "The formation energy is relative to double hcp Pm, rhombohedral Bi and O₂ molecules.", "Our list of phases has no other structure of this formula, so none was compared.", "Pm is calculated as trivalent, with its 4f electrons held in the core, so their moment and levels are left out. Its PAW file is pslibrary's, regenerated with an added f projector that was set by agreement with VASP.", "Holding 4f in the core leaves false steps in formation energy from one lanthanide to the next. In our tests against measurement, and relative to La₂O₃, the sesquioxides in plain r²SCAN are bound too weakly by 0.4 eV for each Pr, 0.25 for Nd and 0.1 for Sm, and too strongly by up to 0.1 for Tb to Er and 0.2 for Tm. Gd's and Lu's, with 4f in the valence, are 0.15 and 0.2 too weak on that scale. The steps are smaller in alloys. The energy above the hull mostly cancels these steps. A frozen 4f shell overstates the lanthanides' contraction.", "Promethium has no stable isotope, so this crystal is radioactive.", "Its values with spin–orbit coupling are our DFT code's without it, plus the changes that VASP finds in r²SCAN, since our DFT code can't add it with our PAW files that hold 4f electrons in the core.", "r²SCAN can give a metal moments that are too large, or that the real one lacks, and can choose the wrong order."], "caution": "Some of these results are doubtful; see the notes after them.", "values": {"formation_energy_eV_per_atom": -3.12, "energy_above_hull_meV_per_atom": 20, "band_gap_eV": 0.0, "states_at_fermi_level_per_eV_per_atom": 0.42, "unenhanced_sommerfeld_coefficient_mJ_per_K2_per_mol_of_atoms": 0.99, "density_g_per_cm3": 7.26, "volume_Å3_per_atom": 15.3, "magnetic_order_without_4f_moments": "ferromagnetic", "kind_of_order_is_decided_in_this_method": true, "net_moment_without_4f_moments_μB_per_formula_unit": 1.0, "formation_energy_with_spin_orbit_eV_per_atom": -3.094, "band_gap_with_spin_orbit_eV": 0.0, "states_at_fermi_level_with_spin_orbit_per_eV_per_atom": 0.42, "dimensions_of_bonding": 3, "is_polar": false, "nearest_neighbours_Å": {"Bi–O": 2.12, "Pm–O": 2.3}, "neighbours": {"Pm": "7 O at 2.30 to 2.62 Å", "Bi": "6 O at 2.12 Å [BiO₆ octahedron, angles 83 to 97°]", "O1": "4 Pm at 2.30 to 2.42 Å", "O2": "1 Bi at 2.12 Å and 3 Pm (1 at 2.41, 1 at 2.44 and 1 at 2.62 Å)"}, "shortest_distances_of_other_pairs_Å": {"Pm–Bi": 3.7, "Pm–Pm": 3.71}, "lowest_mixture_of_other_formulas": [{"formula": "Pm3BiO7", "space_group": "Cmcm", "share_of_atoms": 0.579, "formation_energy_eV_per_atom": -2.902, "structure_is_from": "Alexandria"}, {"formula": "Pm2O3", "space_group": "Ia-3", "share_of_atoms": 0.263, "formation_energy_eV_per_atom": -3.675, "structure_is_from": "the Materials Project"}, {"formula": "Pm2O2(O2)", "space_group": "C2/m", "share_of_atoms": 0.158, "formation_energy_eV_per_atom": -3.118, "structure_is_by_analogy": true}], "energy_above_that_mixture_meV_per_atom": 20}, "structure": {"cell": {"a": 10.208, "c": 9.665}, "sites": [["Pm", "18f", 0.0489, 0.2589, 0.6493], ["Bi", "3a", 0, 0, 0], ["O", "18f", 0.0377, 0.2239, 0.4012], ["O", "18f", 0.0432, 0.198, 0.8905]], "relaxed_in": "r²SCAN", "before_relaxation": {"source": "a calculated one from the Alexandria database", "space_group": "R-3", "cell": {"a": 10.271, "c": 9.726}, "sites": [["Pm", "18f", 0.048, 0.2583, 0.6488], ["Bi", "3a", 0, 0, 0], ["O", "18f", 0.037, 0.2233, 0.401], ["O", "18f", 0.0428, 0.2004, 0.89]]}}, "notes_on_the_results": {"notes": ["The values with spin–orbit coupling rest on a further run, with no atom moved and the spins started along c. All the others leave it out. In our tests on four compounds of Pb, formation energies lay 0.12 eV per atom below measured enthalpies on average without the coupling, and 0.03 below with it. The coupling's change in the states at the Fermi level is from a coarse mesh of k-points, which in our tests left it up to 0.06 per eV per atom off.", "Through its 7 O, Pm shares edges with 8 Pm and 1 Bi, and corners with 2 Pm and 1 Bi. Through its 6 O, Bi shares edges with 6 Pm, and corners with 6 Pm.", "The relaxed crystal is itself among the listed phases, one from Alexandria.", "Its Fermi level lies about 0.1 eV below a gap of about 2.2 eV, with 1 hole between them for every 19 atoms. The crystal's carriers and moments are those of holes in its anions' p bands. A functional without exact exchange spreads such holes too far, and so can a hybrid on the same symmetric structure. A real crystal would probably trap them, on single anions or in bonds between two, and not be a magnetic metal."]}, "run_times": {"relaxation_and_ground_state": ["The learned potential PET-OMat, first guess at the structure, which DFT may not use (19 atoms): 9 s on 4 vCPUs (Intel Xeon).", "Our DFT code, r²SCAN single point, 5 runs: from 10 s (19 atoms, 100 k-points, light settings) to 58 s (38 atoms, 50 k-points, spin-polarised, light settings) on 4 vCPUs, summing to 2.3 min.", "Our DFT code, r²SCAN single point, 8 runs (spin-polarised, light settings): from 10 s to 63 s (both of those: 19 atoms, 100 k-points) on 16 vCPUs, summing to 4.5 min.", "Our DFT code, r²SCAN single point (19 atoms, 320 k-points, spin-polarised): 3 s on one H100 GPU.", "Our DFT code, r²SCAN relaxation (19 atoms, 162 k-points, spin-polarised, 5 steps): 4 s on one H100 GPU.", "Our DFT code, r²SCAN single point with band energies (19 atoms, 320 k-points, bands at 138 k-points, spin-polarised): 4 s on one H100 GPU.", "Our DFT code, r²SCAN single point with band energies (19 atoms, 320 k-points, bands at 22 k-points, spin-polarised): 77 s on 4 vCPUs (Intel Xeon Platinum 8488C)."]}}